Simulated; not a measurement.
{"material": "amorphous Ga₄₅In₃₀Zn₂₅ oxide", "family": "amorphous oxide semiconductors", "design": {"base": "Ga", "second": "In", "second_percent": 30, "third": "Zn", "third_percent": 25, "fourth": null, "fourth_percent": 0}, "nominal_atomic_percent": {"Ga": 18.95, "In": 12.63, "O": 57.89, "Zn": 10.53}, "method": "One cell of this glass, which learned potentials quenched from the melt and DFT then relaxed. One cell's values scatter about the glass's. Springs kept the hot anions from pairing. So fast a quench leaves more disorder than a real glass has, and the composition may really crystallise or unmix. VASP then calculated the cells in r²SCAN+rVV10 at one k-point, without spin. A cell counts as relaxed if no force is over 0.15 eV/Å. A learned potential proposes how the ions follow a strain or a field, and directions in which it slides are pinned. That can leave one cell's modulus a fifth too high. The moduli are Voigt's averages, an upper bound. Neighbours are counted within 1.32 times the cation's usual distance to its three nearest anions, and their means are over the cations. The mean bond length averages each kind of bond's median. The formation energy is from the elements' crystals and molecules, whose runs had their own cutoff and k-meshes, with no correction. The electrons' responses are plain r²SCAN's. ε∞ is from our DFT code, by perturbation theory on a 3×3×3 mesh, with the cells as VASP had relaxed them. The ions' part of κ is VASP's, with Born charges from a finite field at one k-point. The spectrum is VASP's, of independent electrons on a 3×3×3 mesh, with the empty bands raised by HSE06's shift. Tauc's line is fitted where α is 30,000 to 200,000 per cm, and no gap is given where it ends well below the cells' lowest transitions. The index is at 633 nm, from our DFT code's ε∞, with that spectrum's dispersion.", "check_against_measurements": {"summary": "Against measurements on dense films and bulk glasses of oxides and oxynitrides, this method's mean error, and its root-mean-square error in a change, were: density 1% low and 5% (45 cases); Young's modulus 18% low and 21% (29 cases); index 1% high and 3% (34 cases); dielectric constant κ 3% low and 37% (76 cases); Tauc gap 13% low and 23% (31 cases, and 1 with no value). Over amorphous materials of all sorts, they were 1% high and 2% for 50 bond lengths, and 1% high and 13% for 53 coordination numbers. No formation energy or thermal conductivity was compared. Those cases had ε∞ from VASP's finite field at one k-point, so the index and κ with our DFT code's ε∞ haven't been compared with measurements.", "properties": {"density": {"bar": "met", "least_change_taken_as_resolved": "12%"}, "Young's modulus": {"bar": "missed, with an error in a change of 21% (23% among films), against a bar of 11% and 64% for predicting no change", "least_change_taken_as_resolved": "26%"}, "refractive index": {"bar": "missed, with an error in a change of 4.1% among films, against a bar of 3.5% and 19% for predicting no change", "least_change_taken_as_resolved": "7%"}, "dielectric constant κ": {"bar": "missed, with an error in a change of 37% (45% among films), against a bar of 15% and 90% for predicting no change", "least_change_taken_as_resolved": "57%"}, "mean bond length": {"bar": "missed, with an error in a change of 2.7% among films, against a bar of 2% and 22% for predicting no change", "least_change_taken_as_resolved": "4%"}, "mean coordination number": {"bar": "missed, with an error in a change of 13% (15% among films), against a bar of 10% and 69% for predicting no change", "least_change_taken_as_resolved": "17%"}}}, "atoms_in_the_cell": {"Ga": 19, "In": 13, "O": 59, "Zn": 11}, "density_g_per_cm3": 5.877, "youngs_modulus_gpa": 105.749, "mean_coordination": 4.744, "mean_bond_length_angstrom": 1.992, "formation_energy_ev_per_atom": -1.832, "static_dielectric_constant": 13.76, "refractive_index": 2.056, "bulk_modulus_gpa": 101.528, "shear_modulus_gpa": 39.863, "electronic_dielectric_constant": 4.034, "hse06_gap_between_levels_at_gamma_ev": 2.83, "failures": [], "structure_from_the_learned_potential": {"cubic_cell_side_angstrom": 10.852, "positions_angstrom": {"Ga": [[1.901, 9.369, 1.804], [5.986, 2.643, 2.108], [4.813, 6.61, 4.839], [0.74, 6.531, 1.663], [6.619, 5.641, 2.84], [6.17, 6.919, 8.045], [0.613, 2.603, 4.743], [3.319, 1.22, 3.056], [9.891, 8.399, 3.537], [6.986, 8.086, 0.811], [9.126, 5.774, 8.028], [4.881, 9.133, 3.242], [10.587, 4.378, 10.15], [1.895, 5.196, 5.185], [4.017, 6.927, 1.222], [9.452, 2.85, 7.524], [4.097, 8.69, 9.817], [9.44, 8.339, 6.945], [5.069, 0.779, 8.786]], "In": [[0.808, 7.66, 9.65], [0.562, 0.06, 8.192], [9.599, 5.617, 4.597], [7.665, 10.552, 2.913], [5.948, 3.662, 8.008], [8.281, 1.756, 10.182], [1.775, 8.706, 5.456], [3.562, 3.995, 10.218], [8.813, 2.816, 2.309], [0.94, 2.16, 1.168], [1.758, 3.241, 7.984], [9.77, 9.728, 0.519], [5.024, 9.441, 6.367]], "O": [[3.24, 4.65, 8.274], [9.388, 10.337, 4.146], [9.536, 7.608, 5.205], [6.054, 10.093, 4.476], [8.721, 0.67, 1.14], [2.991, 9.866, 6.612], [8.194, 4.461, 3.505], [0.514, 8.268, 0.962], [6.641, 0.415, 9.805], [0.835, 0.069, 1.465], [2.431, 6.246, 2.255], [1.651, 3.14, 10.258], [0.907, 8.998, 3.543], [5.416, 0.577, 7.004], [4.062, 10.536, 9.877], [5.921, 3.246, 5.998], [5.612, 8.704, 8.282], [8.379, 9.859, 7.182], [5.459, 4.14, 2.984], [5.096, 7.207, 2.754], [1.653, 1.038, 4.439], [8.933, 5.185, 9.751], [7.805, 2.836, 8.395], [4.193, 1.62, 4.645], [7.134, 1.729, 3.374], [2.503, 2.792, 2.407], [10.26, 6.622, 2.882], [6.102, 5.388, 9.092], [3.622, 5.186, 4.505], [4.054, 8.302, 4.795], [6.094, 9.575, 1.761], [8.121, 8.771, 10.383], [7.328, 6.304, 1.31], [10.436, 7.114, 8.006], [2.139, 3.427, 5.882], [2.129, 1.275, 7.752], [7.228, 3.174, 0.786], [4.34, 5.117, 0.788], [5.352, 7.631, 10.738], [2.764, 7.751, 8.942], [9.927, 1.43, 8.783], [1.81, 6.718, 6.13], [8.661, 8.807, 2.177], [3.139, 8.506, 0.717], [6.594, 6.159, 4.625], [0.073, 9.605, 9.625], [0.706, 5.818, 10.769], [8.864, 4.629, 6.477], [10.736, 4.089, 8.26], [10.585, 2.155, 3.081], [10.148, 1.972, 6.018], [7.906, 7.096, 7.524], [10.007, 3.082, 0.494], [0.109, 9.626, 6.556], [4.76, 2.539, 9.259], [3.349, 10.204, 2.807], [0.441, 4.469, 4.361], [4.894, 6.538, 6.742], [4.709, 1.46, 1.664]], "Zn": [[6.039, 1.234, 5.168], [0.209, 0.178, 3.417], [7.239, 5.059, 10.687], [7.409, 9.664, 8.832], [2.882, 0.837, 6.003], [3.135, 6.459, 7.596], [3.433, 4.521, 2.508], [7.223, 4.427, 5.307], [4.162, 3.466, 5.175], [5.299, 0.022, 0.531], [9.436, 0.111, 5.979]]}}, "structure_relaxed_by_dft": {"cubic_cell_side_angstrom": 10.818, "positions_angstrom": {"Ga": [[1.888, 9.326, 1.789], [5.952, 2.635, 2.118], [4.807, 6.611, 4.818], [0.734, 6.499, 1.656], [6.603, 5.617, 2.845], [6.15, 6.921, 8.079], [0.636, 2.584, 4.709], [3.282, 1.206, 3.054], [9.841, 8.36, 3.518], [6.994, 8.061, 0.818], [9.117, 5.753, 8.002], [4.854, 9.109, 3.227], [10.572, 4.357, 10.113], [1.882, 5.176, 5.166], [4.025, 6.893, 1.22], [9.428, 2.849, 7.483], [4.091, 8.672, 9.793], [9.391, 8.322, 6.923], [5.016, 0.787, 8.76]], "In": [[0.81, 7.642, 9.622], [0.623, 0.057, 8.151], [9.569, 5.586, 4.582], [7.623, 10.51, 2.91], [5.931, 3.657, 7.986], [8.272, 1.755, 10.14], [1.758, 8.692, 5.427], [3.562, 4.028, 10.17], [8.784, 2.781, 2.302], [0.942, 2.148, 1.143], [1.762, 3.236, 7.95], [9.742, 9.709, 0.502], [4.985, 9.371, 6.362]], "O": [[3.247, 4.651, 8.217], [9.346, 10.29, 4.124], [9.505, 7.575, 5.192], [6.038, 10.027, 4.477], [8.683, 0.667, 1.144], [2.955, 9.82, 6.636], [8.169, 4.424, 3.492], [0.492, 8.234, 0.95], [6.609, 0.438, 9.78], [0.833, 0.065, 1.435], [2.429, 6.227, 2.262], [1.653, 3.156, 10.223], [0.893, 8.954, 3.512], [5.355, 0.563, 6.975], [4.012, 10.52, 9.87], [5.913, 3.212, 5.988], [5.586, 8.713, 8.295], [8.315, 9.845, 7.13], [5.43, 4.118, 3.03], [5.099, 7.175, 2.764], [1.664, 0.993, 4.429], [8.905, 5.164, 9.728], [7.78, 2.82, 8.361], [4.192, 1.607, 4.622], [7.109, 1.712, 3.381], [2.463, 2.794, 2.43], [10.195, 6.581, 2.853], [6.054, 5.368, 9.09], [3.616, 5.187, 4.513], [3.986, 8.287, 4.762], [6.063, 9.548, 1.749], [8.108, 8.75, 10.327], [7.321, 6.276, 1.315], [10.41, 7.106, 7.986], [2.132, 3.398, 5.852], [2.202, 1.281, 7.77], [7.192, 3.157, 0.788], [4.362, 5.081, 0.812], [5.355, 7.595, 10.703], [2.758, 7.723, 8.919], [9.938, 1.432, 8.743], [1.764, 6.705, 6.105], [8.607, 8.765, 2.149], [3.125, 8.457, 0.71], [6.601, 6.152, 4.636], [0.091, 9.59, 9.585], [0.742, 5.789, 10.726], [8.84, 4.605, 6.449], [10.713, 4.101, 8.213], [10.562, 2.129, 3.058], [10.122, 1.968, 5.976], [7.877, 7.075, 7.514], [9.964, 3.06, 0.482], [0.1, 9.606, 6.528], [4.74, 2.549, 9.246], [3.327, 10.16, 2.784], [0.443, 4.449, 4.309], [4.886, 6.62, 6.728], [4.67, 1.457, 1.663]], "Zn": [[6.034, 1.212, 5.165], [0.202, 0.166, 3.401], [7.213, 5.024, 10.668], [7.379, 9.667, 8.8], [2.922, 0.839, 6.008], [3.109, 6.461, 7.548], [3.407, 4.504, 2.511], [7.199, 4.399, 5.29], [4.185, 3.458, 5.113], [5.286, 0.036, 0.527], [9.409, 0.121, 5.954]]}}, "run_times": ["r²SCAN response to a field in our DFT code, 4 runs (100 to 102 atoms): 26 to 31 s each on one H100."]}